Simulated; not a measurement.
{"formula": "Y5Cu2Te", "space_group": "I4/mcm", "property": "relaxed structure and formation energy", "method": {"name": "r²SCAN", "program": "dft", "known_error": "On alloys and other crystals with few anions or none in our tests, it missed measured formation enthalpies by 0.05 eV per atom and volumes by 1.5% on average. Its competing phases and elements may have used any of our builds. Put on one zero, their energies agreed within 0.13 meV per atom in nine of ten, but about one magnetic run in fifty ended in another state."}, "notes": ["A learned potential took the relaxation's first steps, and DFT finished it. No distortion of lower symmetry was looked for, except any that an order of spins or orbitals brings, so the crystal may be unstable against one.", "The values with spin–orbit coupling rest on a further run, with no atom moved. All the others leave it out.", "The hull is built from a list of measured and predicted phases of these elements, in the same method. Most of those were relaxed by a learned potential and then loosely by DFT, which in a few left the potential's cell as it was.", "In our tests the cohesive energies of 22 transition metals missed by 0.4 eV per atom on average, and a compound carries its elements' errors in proportion.", "The states at the Fermi level are averaged over about 0.1 eV.", "A label such as Y1 counts that element's sites, in the structure's order.", "The formation energy is relative to hcp Y (ferromagnetic in r²SCAN, unlike the real metal; the moments lower that metal by about 40 meV per Y atom), fcc Cu and trigonal Te.", "Our list of phases has no other structure of this formula, so none was compared."], "structure": {"cell": {"a": 7.982, "c": 12.758}, "sites": [["Y", "4c", 0, 0, 0], ["Y", "16l", 0.1532, 0.6532, 0.1384], ["Cu", "8h", 0.3662, 0.8662, 0], ["Te", "4a", 0, 0, 0.25]], "relaxed_in": "r²SCAN", "before_relaxation": {"source": "a calculated one from the Alexandria database", "space_group": "I4/mcm", "cell": {"a": 7.992, "c": 12.804}, "sites": [["Y", "4c", 0, 0, 0], ["Y", "16l", 0.1534, 0.6534, 0.1399], ["Cu", "8h", 0.3668, 0.8668, 0], ["Te", "4a", 0, 0, 0.25]]}}, "values": {"formation_energy_eV_per_atom": -0.51, "energy_above_hull_meV_per_atom": 13, "cohesive_energy_eV_per_atom": 4.34, "band_gap_eV": 0.0, "states_at_fermi_level_per_eV_per_atom": 0.57, "unenhanced_sommerfeld_coefficient_mJ_per_K2_per_mol_of_atoms": 1.35, "density_g_per_cm3": 5.71, "volume_Å3_per_atom": 25.4, "magnetic_order": "none", "formation_energy_with_spin_orbit_eV_per_atom": -0.508, "band_gap_with_spin_orbit_eV": 0.0, "states_at_fermi_level_with_spin_orbit_per_eV_per_atom": 0.57, "dimensions_of_bonding": 3, "is_polar": false, "nearest_neighbours_Å": {"Y–Cu": 2.9, "Y–Te": 3.19}, "neighbours": {"Y1": "4 Cu at 3.11 Å, 2 Te at 3.19 Å and 8 Y at 3.50 Å", "Y2": "3 Cu (2 at 2.90 and 1 at 2.98 Å), 2 Te at 3.34 Å and 7 Y at 3.46 to 3.75 Å", "Cu": "8 Y (4 at 2.90, 2 at 2.98 and 2 at 3.11 Å) and 1 Cu at 3.02 Å", "Te": "10 Y (2 at 3.19 and 8 at 3.34 Å)"}, "lowest_mixture_of_other_formulas": [{"formula": "Y7Cu2Te2", "space_group": "Imm2", "share_of_atoms": 0.688, "formation_energy_eV_per_atom": -0.673, "structure_is_from": "Alexandria"}, {"formula": "YCu", "space_group": "Pnma", "share_of_atoms": 0.25, "formation_energy_eV_per_atom": -0.242, "structure_is_from": "the Materials Project"}, {"formula": "Y", "share_of_atoms": 0.062}], "energy_above_that_mixture_meV_per_atom": 13}, "notes_on_the_results": {"notes": ["The relaxed crystal is itself among the listed phases, one from Alexandria.", "No lower state came from starting with parallel spins."]}, "run_times": {"relaxation_and_ground_state": ["The learned potential PET-MAD, first guess at the structure, which DFT may not use (16 atoms): 20 s on 4 vCPUs (AMD EPYC).", "r²SCAN single point, 5 runs (16 atoms): from 13 s (75 k-points, light settings) to 36 s (3×3×3 k-mesh, spin-polarised) on 4 vCPUs (AMD EPYC), summing to 2.3 min.", "r²SCAN relaxation (16 atoms, 5×5×5 k-mesh, 5 steps): 14 s on 16 vCPUs (AMD EPYC).", "r²SCAN single point with band energies (16 atoms, 5×5×5 k-mesh, bands at 70 k-points): 19 s on 16 vCPUs (AMD EPYC).", "r²SCAN single point with density of states (16 atoms, 75 k-points, 600-point k-mesh for the density of states): 15 s on 16 vCPUs (AMD EPYC).", "r²SCAN+SOC single point with density of states (16 atoms, 75 k-points, 600-point k-mesh for the density of states): 55 s on 16 vCPUs (AMD EPYC).", "Together these used 38 vCPU-minutes."]}}